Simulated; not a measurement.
{"formula": "CsReCl4", "space_group": "Ama2", "property": "refractive index and optical absorption", "method": {"name": "r²SCAN+rVV10 by independent particles, moved to HSE06's gap, without excitons, local fields, phonons or spin–orbit coupling", "program": "dft", "known_error": "In our tests on 54 crystals with direct gaps over 1.2 eV, it missed the refractive index measured below the gap by 3% on average, while Abbe numbers were about a quarter too high, and absorption near the edge was often only half the measured."}, "notes": ["If p, d or f levels of Re form a band edge, spin–orbit coupling mixes them, which can brighten a weak or forbidden transition, though not one that parity forbids.", "The onsets share the error of HSE06's gap. We have no test on such crystals, and in our tests on other compounds of early transition metals HSE06 was usually wider than the measured gap, mostly an edge of absorption, by 0.4 to 1.0 eV.", "Coordinates of k are in the reciprocal axes of the conventional cell.", "The remaining notes are on the crystal's structure and ground state.", "The gap of a halide in r²SCAN+rVV10 is typically 25 to 35% too narrow, by our tests."], "caution": "Some of these results are doubtful; see the notes after them.", "values": {"refractive_index_at_long_wavelengths": 2.17, "electronic_permittivity": 4.73, "refractive_index_at_589_nm": 1.83, "refractive_index_at_589_nm_by_polarisation": {"along a": 1.63, "along b": 1.67, "along c": 2.15}, "birefringence_at_long_wavelengths": 0.139, "birefringence_at_589_nm": 0.522, "abbe_number": null, "onset_of_direct_absorption_at_1_per_μm_eV": 1.83, "onset_above_band_gap_eV": 0.02, "onset_of_direct_absorption_at_10_per_μm_eV": 1.84, "direct_absorption_at_589_nm_per_μm": 0, "efficiency_of_an_ideal_solar_cell_0.5_μm_thick_by_direct_absorption_percent": 12.4}, "structure": {"cell": {"a": 10.626, "b": 13.995, "c": 13.96}, "sites": [["Cs", "4a", 0, 0, 0], ["Cs", "4b", 0.25, 0.0925, 0.3946], ["Cs", "4b", 0.25, 0.3204, 0.1239], ["Re", "4b", 0.25, 0.1421, 0.7787], ["Re", "8c", 0.1354, 0.2849, 0.731], ["Cl", "4b", 0.25, 0.0614, 0.6343], ["Cl", "4b", 0.25, 0.1626, 0.9434], ["Cl", "4b", 0.25, 0.4262, 0.6839], ["Cl", "4b", 0.25, 0.4663, 0.3383], ["Cl", "8c", 0.0227, 0.1426, 0.7791], ["Cl", "8c", 0.0749, 0.1304, 0.2005], ["Cl", "8c", 0.0983, 0.3527, 0.881], ["Cl", "8c", 0.0992, 0.2484, 0.5714]], "relaxed_in": "r²SCAN+rVV10", "starting_structure": "a calculated one from the Materials Project"}, "ground_state": {"method": "r²SCAN+rVV10", "program": "dft", "energy_above_hull_meV_per_atom": 56, "magnetic_order": "none"}, "notes_on_the_results": {"notes": ["Every transition is moved up by 0.52 eV, which makes the least direct gap 1.83 eV, as in HSE06. That is also its band gap, to within 0.02 eV.", "The transition across r²SCAN+rVV10's least direct gap, at the zone-boundary point k = (0, 1, 0), is weak: its Kane energy 2|p|²/m is 0.27 eV, as a mean over polarisations (0.38 along a, 0.42 along b and 0.00 along c). That is summed over the 2 transitions within about 0.03 eV of the lowest. The first transition at that point whose mean Kane energy is 1 eV or more lies 2.21 eV higher. But absorption is strong just above that gap, so the transition across the least direct gap doesn't describe the edge.", "Up to 9 eV, the mean ε₂, smoothed by 0.1 eV, has 8 peaks, of which the lowest in energy and the most prominent are 4.1 at 1.9 eV, 3.3 at 2.8 eV, 4.0 at 6.7 eV and 4.5 at 7.8 eV.", "The mean index doesn't rise from 656 nm to 486, where it is 3.14 and 2.42, so it has no Abbe number.", "Sunlight (AM1.5G) offers 19.4 mA/cm² above the band gap of 1.81 eV, of which a film 500 nm thick on a mirror, with no reflection at its front, absorbs 9.0. With only the radiative loss of a perfect absorber with that gap, a film's efficiency would be 12.4%.", "Spin–orbit coupling, which is left out, narrows the least direct gap by 0.08 eV, and may move the onsets by as much."]}, "run_times": {"this_property": ["HSE06 single point with band energies (36 atoms, 4 k-points, bands at 3 k-points): 27 s on 32 vCPUs (AMD EPYC).", "r²SCAN+rVV10 single point with independent-particle optics (36 atoms, 3×3×3 k-mesh, 368 bands, k·p interpolation between the k-points): 94 s on 16 vCPUs (AMD EPYC).", "r²SCAN+rVV10 single point with independent-particle optics (36 atoms, 3×3×3 k-mesh, 1 k-point for the optics, 86 empty bands): 58 s on 16 vCPUs (AMD EPYC).", "Together these used 55 vCPU-minutes."]}}